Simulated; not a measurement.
{"formula": "La2Pd4AuGa3", "space_group": "P-4m2", "property": "plasma frequency and Fermi velocity", "method": {"name": "r²SCAN", "program": "The DFT code and BoltzTraP2 26.3.1", "known_error": "In our tests on 28 metals, its plasma frequencies missed the measured ones by 13% in the median and were mostly too high, most of all in the magnets Fe and FeSn, at 1.7 and 2.6 times the measured."}, "notes": ["BoltzTraP2 interpolated the bands from 654 irreducible k-points. The sums over the Fermi surface are at 300 K, without spin–orbit coupling. The plasma frequency is Drude's, unscreened. All electrons are taken to have one mean free path λ, which isn't calculated. Correlations that make electrons heavier are left out."], "values": {"plasma_frequency_eV": 4.34, "rms_fermi_velocity_1e5_m_per_s": 5.03, "resistivity_times_mean_free_path_1e-16_ohm_m2": 13.9, "lowest_plasma_frequency_eV": 3.23, "highest_plasma_frequency_eV": 4.8, "resistivity_times_mean_free_path_along_best_axis_1e-16_ohm_m2": 11.1, "resistivity_times_mean_free_path_along_worst_axis_1e-16_ohm_m2": 27.8}, "structure": {"cell": {"a": 4.251, "c": 11.012}, "sites": [["La", "2g", 0, 0.5, 0.2564], ["Pd", "1a", 0, 0, 0], ["Pd", "1b", 0.5, 0.5, 0], ["Pd", "2g", 0, 0.5, 0.6531], ["Au", "1c", 0.5, 0.5, 0.5], ["Ga", "1d", 0, 0, 0.5], ["Ga", "2g", 0, 0.5, 0.8788]], "relaxed_in": "r²SCAN", "starting_structure": "a calculated one from the Alexandria database"}, "ground_state": {"method": "r²SCAN", "program": "dft", "energy_above_hull_meV_per_atom": 43, "magnetic_order": "none"}, "notes_on_the_results": {"notes": ["The plasma frequency is 4.80 eV in the ab plane and 3.23 along c, with a root mean square of 4.34. On their own k-mesh, these sums have 0.57 states per eV and atom at the Fermi level.", "The resistivity times λ is 11.1 × 10⁻¹⁶ Ω m² in the ab plane and 27.8 along c, with a harmonic mean of 13.9."]}, "run_times": {"this_property": ["r²SCAN single point with band energies (10 atoms, 256 k-points, bands at 50 k-points): 26 s on 4 vCPUs (AMD EPYC).", "r²SCAN single point with band energies, 6 runs (10 atoms, 256 k-points): from 13 s (bands at 105 k-points) to 37 s (bands at 654 k-points) on 16 vCPUs (AMD EPYC), summing to 2.9 min.", "BoltzTraP2, band interpolation and Boltzmann transport, 4 runs (10 atoms, 9 bands): from 6 s (105 irreducible k-points) to 9 s (654 irreducible k-points) on 4 vCPUs (AMD EPYC), summing to 29 s.", "Together these used 49 vCPU-minutes."]}}